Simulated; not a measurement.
{"formula": "NiPt", "space_group": "P1", "property": "relaxed structure and formation energy", "method": {"name": "r²SCAN", "program": "dft", "known_error": "On magnetic metals in our tests, it missed measured formation enthalpies by 0.08 eV per atom and volumes by 2% on average. Its competing phases and elements may have used any of our builds. Put on one zero, their energies agreed within 0.13 meV per atom in nine of ten, but about one magnetic run in fifty ended in another state."}, "notes": ["A learned potential took the relaxation's first steps, and DFT finished it. No distortion of lower symmetry was looked for, except any that an order of spins or orbitals brings, so the crystal may be unstable against one.", "The values with spin–orbit coupling rest on a further run, with no atom moved and the spins started along c. All the others leave it out.", "The hull is built from a list of measured and predicted phases of these elements, in the same method. Most of those were relaxed by a learned potential and then loosely by DFT, which in a few left the potential's cell as it was.", "In our tests the cohesive energies of 22 transition metals missed by 0.4 eV per atom on average, and a compound carries its elements' errors in proportion.", "The states at the Fermi level are averaged over about 0.1 eV.", "A label such as Ni1 counts that element's sites, in the structure's order.", "The formation energy is relative to ferromagnetic fcc Ni and fcc Pt.", "r²SCAN can give a metal moments that are too large, or that the real one lacks, and can choose the wrong order."], "structure": {"cell": {"a": 4.612, "b": 5.961, "c": 6.472, "alpha": 111.17, "beta": 90.3, "gamma": 104.93}, "sites": [["Ni", "1a", 0, 0, 0], ["Ni", "1a", 0.0738, 0.7521, 0.581], ["Ni", "1a", 0.158, 0.5134, 0.1659], ["Ni", "1a", 0.321, 1.0031, 0.324], ["Ni", "1a", 0.4014, 0.7596, 0.9226], ["Ni", "1a", 0.5635, 0.2488, 0.0812], ["Pt", "1a", 0.2383, 0.2481, 0.7607], ["Pt", "1a", 0.4787, 0.5015, 0.4901], ["Pt", "1a", 0.6511, 0.9969, 0.6774], ["Pt", "1a", 0.742, 0.7582, 0.2444], ["Pt", "1a", 0.8336, 0.5117, 0.8364], ["Pt", "1a", 0.899, 0.2532, 0.3952]], "relaxed_in": "r²SCAN", "before_relaxation": {"source": "a calculated one from the Alexandria database", "space_group": "P1", "cell": {"a": 4.652, "b": 5.98, "c": 6.541, "alpha": 111.25, "beta": 90.49, "gamma": 104.98}, "sites": [["Ni", "1a", 0, 0, 0], ["Ni", "1a", 0.0747, 0.7491, 0.5789], ["Ni", "1a", 0.1554, 0.502, 0.1633], ["Ni", "1a", 0.3183, 0.9928, 0.3226], ["Ni", "1a", 0.4066, 0.7591, 0.9222], ["Ni", "1a", 0.567, 0.2434, 0.0803], ["Pt", "1a", 0.2418, 0.247, 0.7586], ["Pt", "1a", 0.4789, 0.4947, 0.4902], ["Pt", "1a", 0.6531, 0.994, 0.6746], ["Pt", "1a", 0.7391, 0.7462, 0.2428], ["Pt", "1a", 0.8375, 0.513, 0.8349], ["Pt", "1a", 0.9, 0.2456, 0.3961]]}}, "values": {"formation_energy_eV_per_atom": -0.078, "energy_above_hull_meV_per_atom": 54, "cohesive_energy_eV_per_atom": 5.24, "band_gap_eV": 0.0, "states_at_fermi_level_per_eV_per_atom": 0.84, "unenhanced_sommerfeld_coefficient_mJ_per_K2_per_mol_of_atoms": 1.98, "density_g_per_cm3": 15.87, "volume_Å3_per_atom": 13.28, "magnetic_order": "ferromagnetic", "kind_of_order_is_decided_in_this_method": true, "net_moment_μB_per_formula_unit": 1.23, "formation_energy_with_spin_orbit_eV_per_atom": -0.07, "band_gap_with_spin_orbit_eV": 0.0, "states_at_fermi_level_with_spin_orbit_per_eV_per_atom": 0.91, "dimensions_of_bonding": 3, "is_polar": true, "nearest_neighbours_Å": {"Ni–Pt": 2.54, "Ni–Ni": 2.55}, "neighbours": {"Ni1": "7 Ni at 2.55 to 2.74 Å and 5 Pt at 2.57 to 2.62 Å [cuboctahedron]", "Ni2": "8 Pt at 2.62 to 2.71 Å and 4 Ni (1 at 2.63, 2 at 2.65 and 1 at 2.69 Å) [cuboctahedron]", "Ni3 and Ni6": "6 Pt at 2.54 to 2.72 Å and 6 Ni at 2.58 to 2.74 Å [cuboctahedron]", "Ni4": "5 Ni at 2.55 to 2.69 Å and 7 Pt at 2.64 to 2.76 Å [cuboctahedron]", "Ni5": "6 Ni at 2.56 to 2.71 Å and 6 Pt at 2.58 to 2.74 Å [cuboctahedron]", "Pt1, Pt2, Pt3 and Pt5": "6 Ni at 2.55 to 2.76 Å and 6 Pt at 2.62 to 2.85 Å [cuboctahedron]", "Pt4": "8 Ni at 2.60 to 2.72 Å and 4 Pt at 2.62 to 2.74 Å [cuboctahedron]", "Pt6": "6 Ni at 2.54 to 2.69 Å and 6 Pt at 2.64 to 2.85 Å [cuboctahedron]"}, "lowest_mixture_of_other_formulas": [{"formula": "Ni4Pt3", "space_group": "Immm", "share_of_atoms": 0.636, "formation_energy_eV_per_atom": -0.113, "structure_is_from": "Alexandria"}, {"formula": "Ni3Pt5", "space_group": "P4/mmm", "share_of_atoms": 0.364, "formation_energy_eV_per_atom": -0.125, "structure_is_from": "Alexandria"}], "energy_above_that_mixture_meV_per_atom": 40}, "measured": ["Measured on Pt0.5Ni0.5 (alloy, disordered fcc, Fm-3m): Sommerfeld coefficient 12.81 mJ/(K²·mol of atoms) (polycrystal, disordered, low-temperature specific heat).", "Measured on Pt0.5Ni0.5 (alloy, disordered fcc, Fm-3m): band gap 0 eV (a metal, no gap).", "Measured on NiPt (P4/mmm): formation enthalpy -19 kJ/mol (298 K, calorimetry).", "Measured on Ni0.5Pt0.5 (alloy, Fm-3m): saturation moment per atom 0.22 μB (average moment per atom).", "Measured on NiPt (disordered, Fm-3m): saturation moment per atom 0.25 μB (disordered, vibrating sample magnetometer)."], "notes_on_the_results": {"notes": ["The crystal lies 54 meV per atom above another structure of this formula, one from the Materials Project in space group P4/mmm. That structure has a formation energy of −0.132 eV per atom and 13.1 Å³ per atom, and is listed with 2 atoms in its primitive cell. On its own mesh of k-points, that structure's gap is zero in r²SCAN. The Materials Project or the COD lists a sample in that space group."]}, "run_times": {"relaxation_and_ground_state": ["The learned potential PET-OMat, first guess at the structure, which DFT may not use (12 atoms): 7 s on 4 vCPUs (Intel Xeon).", "r²SCAN single point (12 atoms, 60 k-points, spin-polarised): 43 s on 4 vCPUs (AMD EPYC).", "r²SCAN single point, 49 runs: from 16 s (12 atoms, 288 k-points, light settings) to 5.1 min (24 atoms, 162 k-points, spin-polarised, light settings) on 16 vCPUs (AMD EPYC), summing to 79 min.", "r²SCAN relaxation, 2 runs (spin-polarised, 5 steps): 85 s (12 atoms, 240 k-points) and 2.3 min (24 atoms, 140 k-points) on 16 vCPUs (AMD EPYC).", "r²SCAN single point, 2 runs (12 atoms, 288 k-points, spin-polarised, light settings): 1.7 to 3.6 min each on 16 vCPUs (AMD EPYC).", "r²SCAN single point with band energies, 2 runs (12 atoms, 616 k-points, bands at 332 k-points, spin-polarised): 3.1 to 3.2 min each on 16 vCPUs (AMD EPYC).", "r²SCAN single point with density of states (12 atoms, 120 k-points, 960-point k-mesh for the density of states, spin-polarised): 1.8 min on 16 vCPUs (AMD EPYC).", "r²SCAN+SOC single point with density of states (12 atoms, 120 k-points, 960-point k-mesh for the density of states): 5.5 min on 16 vCPUs (AMD EPYC).", "Together these used 27 vCPU-hours."]}}